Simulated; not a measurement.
{"formula": "RbKSiTe2Se", "space_group": "C2/m", "property": "relaxed structure and formation energy", "method": {"name": "r²SCAN+rVV10", "program": "dft"}, "notes": ["A learned potential took the relaxation's first steps, and DFT finished it. No distortion of lower symmetry was looked for, except any that an order of spins or orbitals brings, so the crystal may be unstable against one.", "The values with spin–orbit coupling rest on a further run, with no atom moved. All the others leave it out.", "The hull is built from a list of measured and predicted phases of these elements, in the same method. Most of those were relaxed by a learned potential and then loosely by DFT, which in a few left the potential's cell as it was.", "A label such as Te1 counts that element's sites, in the structure's order.", "Our list of phases has no other structure of this formula, so none was compared.", "Without spin–orbit coupling, a narrow gap in r²SCAN+rVV10 of a compound of Sb, Te, Hg or Tl can be too wide as well as too narrow."], "structure": {"cell": {"a": 13.838, "b": 7.406, "c": 10.177, "beta": 124.17}, "sites": [["Rb", "4i", 0.199, 0, 0.8387], ["K", "4i", 0.4177, 0, 0.6192], ["Si", "4i", 0.1294, 0, 0.1944], ["Te", "4g", 0, 0.2539, 0], ["Te", "4i", 0.116, 0, 0.4255], ["Se", "4i", 0.3047, 0, 0.2348]], "relaxed_in": "r²SCAN+rVV10", "before_relaxation": {"source": "a calculated one from the Open Quantum Materials Database", "space_group": "C2/m", "cell": {"a": 14.269, "b": 7.53, "c": 10.481, "beta": 124.95}, "sites": [["Rb", "4i", 0.1965, 0, 0.8347], ["K", "4i", 0.4168, 0, 0.6134], ["Si", "4i", 0.1282, 0, 0.1902], ["Te", "4g", 0, 0.253, 0], ["Te", "4i", 0.1184, 0, 0.4197], ["Se", "4i", 0.3007, 0, 0.2303]]}}, "values": {"formation_energy_eV_per_atom": -0.891, "energy_above_hull_meV_per_atom": 22, "cohesive_energy_eV_per_atom": 3.27, "band_gap_eV": 1.06, "gap_is_direct": false, "least_direct_gap_eV": 1.19, "density_g_per_cm3": 3.75, "volume_Å3_per_atom": 35.95, "magnetic_order": "none", "formation_energy_with_spin_orbit_eV_per_atom": -0.887, "band_gap_with_spin_orbit_eV": 1.03, "least_direct_gap_with_spin_orbit_eV": 1.11, "dimensions_of_bonding": 3, "is_polar": false, "nearest_neighbours_Å": {"Si–Se": 2.22, "Si–Te": 2.46, "K–Se": 3.25, "Rb–Se": 3.43}, "neighbours": {"Rb": "3 Se (1 at 3.43 and 2 at 3.77 Å), 6 Te at 3.61 to 4.35 Å and 2 Si at 4.24 and 4.36 Å", "K": "2 Se at 3.25 and 3.30 Å and 5 Te (1 at 3.47, 2 at 3.73 and 2 at 3.83 Å) [distorted KSe₂Te₅ pentagonal bipyramid]", "Si": "1 Se at 2.22 Å and 3 Te (1 at 2.46 and 2 at 2.58 Å) [SiSeTe₃ tetrahedron, angles 93 to 119°]", "Te1": "2 Si at 2.58 Å (87° apart), 2 K at 3.83 Å and 4 Rb (2 at 3.96 and 2 at 4.35 Å)", "Te2": "1 Si at 2.46 Å, 3 K (1 at 3.47 and 2 at 3.73 Å) and 2 Rb at 3.61 and 3.68 Å", "Se": "1 Si at 2.22 Å, 2 K at 3.25 and 3.30 Å and 3 Rb (1 at 3.43 and 2 at 3.77 Å)"}, "shortest_distances_of_other_pairs_Å": {"Si–Si": 3.54, "K–Si": 3.9}, "lowest_mixture_of_other_formulas": [{"formula": "K3SiTe3", "space_group": "C2/m", "share_of_atoms": 0.389, "formation_energy_eV_per_atom": -0.974, "structure_is_from": "the Materials Project"}, {"formula": "Rb2Si2Se5", "space_group": "C2/c", "share_of_atoms": 0.25, "formation_energy_eV_per_atom": -0.971, "structure_is_from": "the Materials Project"}, {"formula": "Rb2SiTe4", "space_group": "P2_1/c", "share_of_atoms": 0.194, "formation_energy_eV_per_atom": -0.715, "structure_is_by_analogy": true}, {"formula": "Rb2SiTe2Se", "space_group": "C2/m", "share_of_atoms": 0.167, "formation_energy_eV_per_atom": -0.912, "structure_is_from": "OQMD"}], "energy_above_that_mixture_meV_per_atom": 22}, "notes_on_the_results": {"notes": ["Through its 3 Te and 1 Se, Si shares an edge with 1 Si. That count leaves out Rb and K.", "The formation energy is relative to bcc Rb, bcc K, diamond Si, trigonal Te and trigonal Se.", "No moments survive from a start with parallel spins.", "The band gap is indirect, from the zone-boundary point k = (1, 0, 0) to the zone-boundary point k = (1, 0, −0.5). The least direct gap lies at the zone-boundary point k = (1, 0, −0.5). Here k is in the reciprocal axes of the conventional cell."], "on_the_method": {"known_error": "On compounds with a large volume per atom in our tests, it missed measured formation enthalpies by 0.06 eV per atom and volumes by 1.7% on average. Its competing phases and elements may have used any of our builds. Put on one zero, their energies agreed within 0.13 meV per atom in nine of ten, but about one magnetic run in fifty ended in another state."}}, "run_times": {"relaxation_and_ground_state": ["The learned potential PET-MAD, first guess at the structure, which DFT may not use (12 atoms): 9 s on 4 vCPUs (AMD EPYC).", "r²SCAN+rVV10 single point, 2 runs (12 atoms): 16 s (18 k-points) and 24 s (3×3×3 k-mesh, spin-polarised) on 4 vCPUs (Intel Xeon).", "r²SCAN+rVV10 relaxation, 2 runs (12 atoms): 17 s (3×3×3 k-mesh, 7 steps) and 18 s (100 k-points, 4 steps) on 16 vCPUs (Intel Xeon).", "r²SCAN+rVV10 single point with band energies, 2 runs (12 atoms, 3×3×3 k-mesh): 6 s (bands at 22 k-points) and 17 s (bands at 67 k-points) on 16 vCPUs.", "r²SCAN+rVV10 single point with band energies (12 atoms, 3×3×3 k-mesh, bands at 11 k-points): 21 s on 4 vCPUs (Intel Xeon).", "r²SCAN+rVV10+SOC single point with band energies (12 atoms, 18 k-points, bands at 9 k-points): 20 s on 16 vCPUs (Intel Xeon).", "Together these used 25 vCPU-minutes."]}}